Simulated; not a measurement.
{"formula": "ScGaAl2O6", "space_group": "C2/c", "property": "dielectric response", "method": {"name": "r²SCAN perturbation theory, at 0 K", "program": "dft", "known_error": "In our tests against measurements, in r²SCAN, electronic permittivities under 5, in transition metals' compounds, were typically 10% off (4 crystals), and static ones under 20 were 4% off (85, mostly measured at room temperature)."}, "notes": ["The indices and the reflectance, at normal incidence, hold well below the gap and above the vibrations, and the polarisability is by Clausius and Mossotti's relation. A single permittivity is a mean over directions, and the single index and the reflectance follow from the mean electronic permittivity. The principal indices are listed lowest first, and the birefringence is their spread.", "Tensors have x along a and y in the plane of a and b, and a Born tensor is that of the atom at its site's listed position, with a row for each direction of the field. An element's sites are numbered in the structure's order.", "The listed frequencies are harmonic, at Γ and transverse, with each degenerate set given once. Stability away from Γ wasn't calculated.", "The remaining notes are on the crystal's structure and ground state.", "The gap in r²SCAN is typically 20 to 30% too narrow, by our tests."], "values": {"static_permittivity": 11.2, "electronic_permittivity": 3.45, "ionic_permittivity": 7.72, "refractive_index": 1.86, "principal_refractive_indices": [1.814, 1.877, 1.883], "birefringence": 0.068, "reflectance_below_the_gap": 0.09, "electronic_polarisability_Å3_per_formula_unit": 11.4, "static_permittivity_tensor": [[10.9, 0, -1.3], [0, 12.3, 0], [-1.3, 0, 10.3]], "electronic_permittivity_tensor": [[3.3, 0, -0.04], [0, 3.52, 0], [-0.04, 0, 3.54]], "born_charges_e": [{"site": "Sc", "mean": 3.65, "tensor": [[3.04, 0, -0.11], [0, 3.94, 0], [-0.29, 0, 3.97]]}, {"site": "Ga", "mean": 3.24, "tensor": [[2.9, 0, -0.31], [0, 3.37, 0], [-0.11, 0, 3.45]]}, {"site": "Al", "mean": 2.83, "tensor": [[3.0, 0.1, 0.16], [0.16, 2.76, -0.01], [0.16, 0.09, 2.74]]}, {"site": "O1", "mean": -2.06, "tensor": [[-1.76, -0.53, -0.1], [-0.58, -2.25, 0.08], [-0.06, 0.08, -2.18]]}, {"site": "O2", "mean": -2.23, "tensor": [[-2.34, 0, -0.16], [-0.09, -2.09, 0.15], [-0.09, 0.07, -2.26]]}, {"site": "O3", "mean": -1.99, "tensor": [[-1.88, -0.3, 0.3], [-0.42, -2.08, -0.12], [0.19, -0.19, -2.02]]}], "infrared_active_frequencies_cm-1": [154, 206, 217, 234, 257, 259, 300, 309, 345, 367, 374, 388, 411, 413, 425, 481, 519, 520, 562, 613, 685, 688, 695, 727, 733, 786, 809], "permittivity_that_each_adds": [0.06, 0.92, 1.12, 0.81, 0.08, 0.48, 0.03, 0.01, 0.53, 0.0, 0.22, 0.23, 0.06, 0.62, 0.88, 0.19, 0.14, 0.06, 0.04, 0.36, 0.41, 0.04, 0.04, 0.15, 0.03, 0.06, 0.13], "other_optical_frequencies_cm-1": [113, 156, 167, 180, 204, 214, 222, 278, 298, 313, 313, 337, 375, 388, 415, 434, 461, 474, 479, 479, 552, 562, 641, 642, 677, 718, 739, 753, 776, 812], "highest_polar_longitudinal_frequency_cm-1": 901}, "structure": {"cell": {"a": 9.406, "b": 8.906, "c": 5.142, "beta": 99.63}, "sites": [["Sc", "4e", 0, 0.0984, 0.25], ["Ga", "4e", 0, 0.7178, 0.25], ["Al", "8f", 0.19, 0.4106, 0.2968], ["O", "8f", 0.1105, 0.2637, 0.0979], ["O", "8f", 0.1184, 0.0947, 0.6336], ["O", "8f", 0.1367, 0.4226, 0.6148]], "relaxed_in": "r²SCAN", "starting_structure": "a calculated one from the Alexandria database"}, "ground_state": {"method": "r²SCAN", "program": "dft", "energy_above_hull_meV_per_atom": 64, "magnetic_order": "none"}, "notes_on_the_results": {"notes": ["Of the 7.72 that the ions add to the mean permittivity, 1.12 comes from the vibration at 217 cm⁻¹ (kinetic energy 60% O, 17% Sc, 12% Ga and 10% Al), 0.92 from that at 206 cm⁻¹ (65% Ga and 21% O) and 0.88 from that at 425 cm⁻¹ (58% O, 27% Al and 13% Sc). The polar vibrations' mean frequency, weighted by what each adds and taken over inverse squares, is 291 cm⁻¹.", "The lowest optical vibration's kinetic energy is 36% Sc, 30% Ga, 17% O and 17% Al, and the highest one's 82% O and 16% Al.", "The structure's symmetry forbids piezoelectricity."]}, "run_times": {"this_property": ["r²SCAN DFPT Γ-point phonons, permittivity and Born charges with their ground state (20 atoms, 48 k-points, further k-points of its own for the field's response): 48 s on 16 vCPUs (Intel Xeon)."]}}